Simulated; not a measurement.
{"formula": "BaMgAl", "space_group": "I4/mmm", "property": "orbital make-up of the electronic states", "method": {"name": "r²SCAN, with Löwdin's projections of the states", "program": "our DFT code", "known_error": "In our tests on 61 crystals, our DFT code and VASP agreed within 0.05 eV on a centre and 1 point on a share nine times in ten, but another choice of orbitals often changes a share by 10 to 60% of itself, and typically moves a centre by 0.1 eV, or by 0.3 for an early metal's d and 0.7 for a metal's p."}, "notes": ["Our DFT code projects the states on free atoms' orbitals, made orthogonal by Löwdin's method, and our own script averages over energy, so counts and shares are approximate.", "A shell's centre is the mean energy of the middle 80% of its filled states, over all its element's atoms, and its marks are the means around their 10% and 90% points. Its count includes its share of the bonds, so a formally empty shell has one too.", "Energies are from the Fermi level, and states are counted down to −17 eV. A shell may have gaps between its marks, so its centre is a mean and needn't be a level. Weight in a distant band can pull a mark far out, and the centre too.", "Densities of states are of both spins, and are converged to about 5%, except beside narrow peaks and in dips. Those at the Fermi level are averaged over about 0.1 eV, so beside a steep edge they take in its tail.", "The rest of the states lies in shells that aren't named, such as most elements' outer s, or in no orbital, as between the atoms. Most metals' empty p shells aren't projected on, so their neighbours' counts and shares take in part of that weight.", "The empty d shell of Ba is projected on for the shares, and not for the counts.", "The d shell of Ba is wide enough to take in part of the neighbours' states, so its weight at the Fermi level can be too high.", "These states are calculated without spin–orbit coupling, which would split Ba 5p."], "structure": {"cell": {"a": 4.871, "c": 16.195}, "sites": [["Ba", "4e", 0, 0, 0.174], ["Mg", "4c", 0, 0.5, 0], ["Al", "4e", 0, 0, 0.4043]], "relaxed_in": "r²SCAN", "starting_structure": "a calculated one from the Alexandria database"}, "values": {"filled_shells": {"Ba 5p": {"electrons_per_atom": 6.0, "centre_eV": -14.28, "lower_mark_eV": -14.5, "upper_mark_eV": -14.1}, "Al 3p": {"electrons_per_atom": 3.3, "centre_eV": -1.73, "lower_mark_eV": -4.5, "upper_mark_eV": -0.5}}, "states_at_the_fermi_level_per_eV_per_atom": 0.59, "mean_states_per_eV_per_atom_in_ranges_from_the_fermi_level": {"−1.5 to 0 eV": 0.6, "−0.3 to 0 eV": 0.51, "0 to 0.3 eV": 0.71, "0 to 1.5 eV": 0.73}, "shares_at_the_fermi_level_percent": {"Ba 5d": 56, "Al 3p": 23, "the rest": 22}, "states_at_the_fermi_level_per_eV_per_atom_of_its_element": {"Ba 5d": 0.98, "Al 3p": 0.41}}, "ground_state": {"method": "r²SCAN", "program": "our DFT code", "energy_above_hull_meV_per_atom": 48, "magnetic_order": "none"}, "notes_on_the_results": {"notes": ["Within 1.5 eV of the Fermi level the density of states, per eV and atom and averaged over about 0.1 eV, is highest (1.08) at +0.80 eV. It stays above half of that from −0.13 to +1.13 eV. Within 1.5 eV of the Fermi level it is lowest (0.33) at +1.35 eV."]}, "run_times": {"this_property": ["Our DFT code, r²SCAN single point with density of states, 2 runs (6 atoms, 8×8×8 k-mesh, 14×14×14 k-mesh for the density of states): 12 to 13 s each on 16 vCPUs (AMD EPYC).", "Of these, the runs added for the analysis of the shells (methods run: r²SCAN) used 3.2 vCPU-minutes.", "Of these, the runs added for the analysis of the Fermi level (methods run: r²SCAN) used 3.5 vCPU-minutes.", "A calculation may also rest on runs that weren't added for it."]}}